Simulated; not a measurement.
{"formula": "Ag2MgZr2F14", "space_group": "C2/m", "property": "dielectric response", "method": {"name": "r²SCAN finite displacements for the vibrations and the Born charges, by forces and Berry phases, and HSE06 perturbation theory for the electronic permittivity, at 0 K, in its magnetic order and averaged over that order's domains", "program": "dft", "known_error": "In our tests of this method on magnetic insulators in which HSE06 gave a value, most of them with a U, the electronic permittivity was typically 5% from the measured one (12 crystals, whose mean errors reached 10%), and the static one typically 7% (15, many measured at room temperature, whose mean errors reached 21%), but no tested crystal had a moment on a 4d or 5d metal."}, "notes": ["Perturbation theory here doesn't take r²SCAN with spin, so the electronic permittivity is HSE06's, on the same structure.", "The indices and the reflectance, at normal incidence, hold well below the gap and above the vibrations, and the polarisability is by Clausius and Mossotti's relation. A single permittivity is a mean over directions, and the single index and the reflectance follow from the mean electronic permittivity. The principal indices are listed lowest first, and the birefringence is their spread.", "Tensors have x along a and y in the plane of a and b, and a Born tensor is that of the atom at its site's listed position, with a row for each direction of the field. An element's sites are numbered in the structure's order.", "The listed frequencies are harmonic, at Γ and transverse, with each degenerate set given once. Stability away from Γ wasn't calculated.", "The remaining notes are on the crystal's structure and ground state.", "r²SCAN can choose the wrong magnetic order, or give one to a crystal that really has none."], "caution": "Some of these results are doubtful; see the notes after them.", "structure": {"cell": {"a": 8.971, "b": 6.626, "c": 9.157, "beta": 91.02}, "sites": [["Ag", "4i", 0.1921, 0, 0.3872], ["Mg", "2a", 0, 0, 0], ["Zr", "4i", 0.3899, 0, 0.7965], ["F", "2b", 0, 0.5, 0], ["F", "2c", 0, 0, 0.5], ["F", "4i", 0.1892, 0, 0.8889], ["F", "4i", 0.4026, 0, 0.2863], ["F", "8j", 0.0848, 0.2019, 0.1396], ["F", "8j", 0.1855, 0.3198, 0.3779]], "relaxed_in": "r²SCAN", "starting_structure": "a guess, made by putting other elements into another crystal's structure, and relaxing or resizing it with learned potentials"}, "values": {"static_permittivity": 7.88, "electronic_permittivity": 2.56, "ionic_permittivity": 5.32, "refractive_index": 1.6, "principal_refractive_indices": [1.477, 1.624, 1.688], "birefringence": 0.211, "reflectance_below_the_gap": 0.053, "electronic_polarisability_Å3_per_formula_unit": 22.2, "static_permittivity_tensor": [[7.22, 0, -0.04], [0, 7.94, 0], [-0.04, 0, 8.47]], "electronic_permittivity_tensor": [[2.66, 0, -0.3], [0, 2.64, 0], [-0.3, 0, 2.37]], "born_charges_e": [{"site": "Ag", "mean": 2.13, "tensor": [[2.08, 0, 0.13], [0, 2.75, 0], [-0.24, 0, 1.57]]}, {"site": "Mg", "mean": 2.49, "tensor": [[2.37, 0, -0.73], [0, 2.4, 0], [-0.03, 0, 2.71]]}, {"site": "Zr", "mean": 5.2, "tensor": [[4.96, 0, -0.94], [0, 5.12, 0], [0, 0, 5.54]]}, {"site": "F1", "mean": -1.38, "tensor": [[-0.75, 0, -0.17], [0, -0.59, 0], [-1.11, 0, -2.8]]}, {"site": "F2", "mean": -0.17, "tensor": [[0, 0, -0.44], [0, -0.32, 0], [-0.22, 0, -0.19]]}, {"site": "F3", "mean": -1.31, "tensor": [[-2.1, 0, 0.86], [0, -0.7, 0], [0.72, 0, -1.13]]}, {"site": "F4", "mean": -1.58, "tensor": [[-3.11, 0, 1.09], [0, -0.55, 0], [1.2, 0, -1.09]]}, {"site": "F5", "mean": -1.2, "tensor": [[-0.7, -0.03, 0.1], [-0.14, -1.76, -0.31], [-0.17, -0.3, -1.13]]}, {"site": "F6", "mean": -1.26, "tensor": [[-0.62, -0.38, -0.34], [0.29, -1.92, 0.74], [-0.33, 0.82, -1.24]]}], "infrared_active_frequencies_cm-1": [41, 42, 74, 87, 102, 113, 135, 152, 158, 165, 182, 207, 214, 229, 239, 252, 299, 341, 350, 355, 381, 386, 395, 428, 462, 463, 479, 525, 532, 633], "permittivity_that_each_adds": [0.22, 0.03, 0.61, 0.16, 0.0, 0.1, 0.32, 0.08, 0.12, 0.21, 0.23, 0.19, 0.1, 0.17, 0.22, 0.26, 0.01, 0.45, 0.12, 0.14, 0.32, 0.05, 0.0, 0.11, 0.31, 0.32, 0.12, 0.17, 0.12, 0.03], "other_optical_frequencies_cm-1": [34, 70, 72, 76, 100, 103, 152, 152, 198, 203, 211, 228, 245, 251, 276, 329, 341, 395, 399, 447, 457, 476, 576, 611], "highest_polar_longitudinal_frequency_cm-1": 677}, "ground_state": {"method": "r²SCAN", "program": "dft", "energy_above_hull_meV_per_atom": 3, "magnetic_order": "antiferromagnetic"}, "notes_on_the_results": {"notes": ["Of the 5.32 that the ions add to the mean permittivity, 0.61 comes from the vibration at 74 cm⁻¹ (kinetic energy 52% F and 39% Ag) and 0.45 from that at 341 cm⁻¹ (56% F, 34% Mg and 10% Zr). The lowest vibration that adds 0.1 or more is at 41 cm⁻¹ (99% F), and adds 0.22. The polar vibrations' mean frequency, weighted by what each adds and taken over inverse squares, is 120 cm⁻¹.", "The lowest optical vibration's kinetic energy is 94% F, and the highest one's 94% F.", "Where the gap without exact exchange is narrow or closed, as it is here, HSE06's electronic permittivity can be far off.", "The structure's symmetry forbids piezoelectricity.", "For comparison, the crystal was relaxed again and calculated wholly in PBEsol, with a U of 5 eV on Ag. Its volume there is 0.3% larger. Its gap on the k-mesh is then 1.72 eV. That gives a mean electronic permittivity of 3.05 and a static one of 8.39, with the lowest vibration at 37 cm⁻¹. That relaxation, and any run in PBEsol with phonons or Berry phases, count in this record's times, but not in its values.", "The remaining notes are on the crystal's structure and ground state.", "Without a U, the gap in r²SCAN of a compound with moments on an open d shell can be several times too narrow."]}, "run_times": {"this_property": ["r²SCAN finite-difference Γ-point phonons with their ground state (38 atoms, 48 k-points, spin-polarised): 22 min on 16 vCPUs (AMD EPYC).", "r²SCAN single point with Berry-phase polarisation, 58 runs (38 atoms, 112 k-points, spin-polarised): 36 s to 5.9 min each on 16 vCPUs, summing to 2.3 h.", "HSE06 single point (38 atoms, 16 k-points, spin-polarised): 2.3 min on 16 vCPUs (Intel Xeon).", "HSE06 DFPT permittivity and Born charges with their ground state (38 atoms, 16 k-points, further k-points of its own for the field's response, spin-polarised): 25 min on 32 vCPUs (Intel Xeon).", "PBEsol+U single point, 3 runs (38 atoms, spin-polarised): from 12 s (16 k-points) to 28 s (72 k-points) on 16 vCPUs (AMD EPYC), summing to 52 s.", "PBEsol+U search for the lowest filling of the orbitals (38 atoms, 6 k-points, spin-polarised, light settings): 40 s on 4 vCPUs (AMD EPYC).", "PBEsol+U relaxation (38 atoms, 16 k-points, spin-polarised, 5 steps): 20 s on 16 vCPUs (AMD EPYC).", "PBEsol+U single point with band energies, 3 runs (38 atoms, 72 k-points, spin-polarised): from 33 s (bands at 15 k-points) to 65 s (bands at 104 k-points) on 16 vCPUs (AMD EPYC), summing to 2.6 min.", "PBEsol+U DFPT Γ-point phonons, permittivity and Born charges with their ground state (38 atoms, 36 k-points, further k-points of its own for the field's response, spin-polarised): 9.8 min on 16 vCPUs (Intel Xeon).", "Together these used 61 vCPU-hours."]}}